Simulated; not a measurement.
{"formula": "Cs2KSn2Cl7", "space_group": "I4/mmm", "property": "refractive index and optical absorption", "method": {"name": "r²SCAN+rVV10 by independent particles, moved to HSE06's gap, without excitons, local fields, phonons or spin–orbit coupling", "program": "dft", "known_error": "In our tests on 54 crystals with direct gaps over 1.2 eV, it missed the refractive index measured below the gap by 3% on average, while Abbe numbers were about a quarter too high, and absorption near the edge was often only half the measured."}, "notes": ["The onsets share the error of HSE06's gap. In our tests on 31 oxides and halides of Zn, Cd, Ga, In, Ge, Sn or Sb, HSE06's gap was nearly always narrower than the measured one, by 0.55 eV on average.", "If this is a halide perovskite, its gap with the coupling is far too narrow: in our tests by 0.5 eV with germanium, and in static cubic cells by 1.1 to 2.1 with tin and 1.5 with lead.", "Coordinates of k are in the reciprocal axes of the conventional cell.", "The remaining notes are on the crystal's structure and ground state.", "The gap of a halide in r²SCAN+rVV10 is typically 25 to 35% too narrow, by our tests.", "With spin–orbit coupling a gap in r²SCAN+rVV10 is usually too narrow, so it needn't be nearer the real one than the gap without."], "caution": "Some of these results are doubtful; see the notes after them.", "values": {"refractive_index_at_long_wavelengths": 2.01, "electronic_permittivity": 4.06, "refractive_index_at_589_nm": 2.23, "refractive_index_at_589_nm_by_polarisation": {"across c": 2.32, "along c": 2.05}, "birefringence_at_long_wavelengths": 0.138, "birefringence_at_589_nm": 0.275, "abbe_number": null, "onset_of_direct_absorption_at_1_per_μm_eV": 1.89, "onset_above_band_gap_eV": 0.0, "onset_of_direct_absorption_at_10_per_μm_eV": 2.56, "direct_absorption_at_589_nm_per_μm": 6.2, "efficiency_of_an_ideal_solar_cell_0.5_μm_thick_by_direct_absorption_percent": 25.1}, "structure": {"cell": {"a": 5.484, "c": 27.827}, "sites": [["Cs", "4e", 0, 0, 0.1792], ["K", "2a", 0, 0, 0], ["Sn", "4e", 0, 0, 0.4013], ["Cl", "2b", 0, 0, 0.5], ["Cl", "4e", 0, 0, 0.3006], ["Cl", "8g", 0, 0.5, 0.0906]], "relaxed_in": "r²SCAN+rVV10", "starting_structure": "a calculated one from the Alexandria database"}, "ground_state": {"method": "r²SCAN+rVV10", "program": "dft", "energy_above_hull_meV_per_atom": 73, "magnetic_order": "none"}, "notes_on_the_results": {"notes": ["Every transition is moved up by 0.37 eV, which makes the least direct gap 1.89 eV, as in HSE06. That is also its band gap.", "The transition across r²SCAN+rVV10's least direct gap, at the zone-boundary point k = (0.5, 0.5, 0), is allowed: its Kane energy 2|p|²/m is 3.07 eV, as a mean over polarisations (4.6 across c and 0.00 along c). Another strong transition lies only 0.05 eV higher, and isn't counted.", "Some polarisation reaches 1 per μm at 1.89 eV, and at 2.55 eV all of them do, a spread of 0.67 eV. By axis, it is first reached at 1.89 eV across c and 2.55 eV along c.", "Up to 9 eV, the mean ε₂, smoothed by 0.1 eV, has peaks of 3.0 at 3.5 eV, 2.8 at 4.3 eV, 2.8 at 6.3 eV and 2.5 at 8.1 eV.", "Light of 589 nm lies above the direct gap, so the index there is the real part of a complex one, which we haven't tested and which can change fast with the wavelength. The mean index doesn't rise from 656 nm to 486, where it is 2.45 and 2.42, so it has no Abbe number.", "Sunlight (AM1.5G) offers 17.3 mA/cm² above the band gap of 1.89 eV, of which a film 500 nm thick on a mirror, with no reflection at its front, absorbs 17.2. With only the radiative loss of a perfect absorber with that gap, a film's efficiency would be 25.1%.", "Spin–orbit coupling, which is left out, narrows the least direct gap by 0.23 eV, and may move the onsets by as much. The absorption at 589 nm could then be much stronger."]}, "run_times": {"this_property": ["HSE06 single point with band energies (12 atoms, 25 k-points, bands at 2 k-points): 13 s on 16 vCPUs (Intel Xeon).", "r²SCAN+rVV10 single point with independent-particle optics (12 atoms, 49 k-points, 124 bands, k·p interpolation between the k-points): 55 s on 4 vCPUs (Intel Xeon).", "r²SCAN+rVV10 single point with independent-particle optics (12 atoms, 49 k-points, 1 k-point for the optics, 25 empty bands): 37 s on 4 vCPUs (Intel Xeon).", "Together these used 9.6 vCPU-minutes."]}}